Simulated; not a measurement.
{"formula": "K3CuCd2F9", "space_group": "C2/m", "property": "orbital make-up of the electronic states", "method": {"name": "r²SCAN+U (U = 3 eV on Cu), with Löwdin's projections of the states", "program": "our DFT code", "known_error": "In our tests on eleven compounds of Cr to Ni, VASP's U, which acts on other orbitals than our DFT code's, gave the d states 1 to 9 points more of the valence edge, in one made the lowest empty state another band's, and moved the d states' centre up by up to 0.4 eV and the anion's p down by up to 0.6 in the five where those were compared, while another choice of orbitals often changes a share by 10 to 60% of itself."}, "notes": ["Our DFT code projects the states on free atoms' orbitals, made orthogonal by Löwdin's method, and our own script averages over energy, so counts and shares are approximate.", "A shell's centre is the mean energy of the middle 80% of its filled states, over all its element's atoms, and its marks are the means around their 10% and 90% points. Its count includes its share of the bonds, so a formally empty shell has one too.", "What a shell has below the lowest energy that is counted, as in the 2s bands of N, O and F, is left out, so its count can be short.", "In our tests against measurement (in arXiv:1505.05245 and arXiv:2007.11150), r²SCAN put the d states of Zn and Cd 1.6 to 3.2 eV too high.", "Energies are from the valence-band top, and states are counted down to −12 eV, or −17 for K 3p and Cd 4d. A shell may have gaps between its marks, so its centre is a mean and needn't be a level. Weight in a distant band can pull a mark far out, and the centre too.", "The U lowers the filled states of the shell that it acts on and raises the empty ones, so these figures depend on its size.", "The shares of the highest filled and the lowest empty state are means over any states that are degenerate with them. Those within 0.3 eV can differ, since a flatter band nearby can outweigh that state.", "The rest of the states lies in shells that aren't named, such as most elements' outer s, or in no orbital, as between the atoms. Most metals' empty p shells aren't projected on, so their neighbours' counts and shares take in part of that weight.", "The remaining notes are on the crystal's structure and ground state.", "In our tests on five chlorides and bromides, the gap in r²SCAN with a U was up to 1.5 eV too narrow. We have tested no fluoride, whose gap may be several eV too narrow.", "r²SCAN+U can choose the wrong magnetic order, or give one to a crystal that really has none.", "With a U, an order of the d orbitals can distort a crystal far more than it really does."], "caution": "The crystal's structure or ground state is in some doubt; see the notes after the results.", "values": {"filled_shells": {"K 3p": {"electrons_per_atom": 6.0, "centre_eV": -11.55, "lower_mark_eV": -11.6, "upper_mark_eV": -11.5}, "Cu 3d": {"electrons_per_atom": 9.1, "centre_eV": -3.13, "lower_mark_eV": -5.1, "upper_mark_eV": -1.0}, "Cd 4d": {"electrons_per_atom": 9.9, "centre_eV": -5.99, "lower_mark_eV": -6.9, "upper_mark_eV": -3.2}, "F 2p": {"electrons_per_atom": 5.8, "centre_eV": -2.88, "lower_mark_eV": -5.2, "upper_mark_eV": -1.8}}, "shares_within_0.3_eV_of_the_valence_band_top_percent": {"F 2p": 46, "Cu 3d": 46, "Cd 4d": 6, "the rest": 2}, "shares_within_0.3_eV_of_the_conduction_band_bottom_percent": {"Cu 3d": 79, "F 2p": 15, "the rest": 6}, "shares_of_the_highest_filled_state_percent": {"F 2p": 50, "Cu 3d": 42, "Cd 4d": 7, "the rest": 1}, "shares_of_the_lowest_empty_state_percent": {"Cu 3d": 78, "F 2p": 13, "the rest": 9}}, "structure": {"cell": {"a": 10.344, "b": 6.035, "c": 7.372, "beta": 92.03}, "sites": [["K", "2a", 0, 0, 0], ["K", "4i", 0.3383, 0, 0.3257], ["Cu", "2c", 0, 0, 0.5], ["Cd", "4i", 0.3271, 0, 0.8164], ["F", "2b", 0, 0.5, 0], ["F", "4e", 0.25, 0.25, 0], ["F", "4i", 0.1264, 0, 0.6908], ["F", "8j", 0.1039, 0.2437, 0.3658]], "relaxed_in": "r²SCAN+U (U = 3 eV on Cu)", "starting_structure": "a calculated one from the Alexandria database"}, "ground_state": {"method": "r²SCAN+U", "program": "our DFT code", "energy_above_hull_meV_per_atom": 21, "magnetic_order": "antiferromagnetic"}, "notes_on_the_results": {"notes": ["The highest energy at which K 3p holds most of the states is −11.47 eV, and the next band begins 4.30 eV above that.", "The remaining notes are on the crystal's structure and ground state.", "The crystal's relaxation began in space group P-3m1 with 15 atoms in the primitive cell, and didn't keep that symmetry.", "The electrons with a U may settle in several states, and this is the lowest that a search found in this cell."]}, "run_times": {"this_property": ["Our DFT code, r²SCAN+U single point with density of states (30 atoms, 48 k-points, 432-point k-mesh for the density of states, spin-polarised): 4.0 min on 16 vCPUs (Intel Xeon)."]}}